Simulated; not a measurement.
{"formula": "MnRu2Zn", "space_group": "P4/mmm", "property": "Mössbauer parameters", "of": {"nucleus": "99Ru"}, "method": {"name": "r²SCAN", "program": "dft", "known_error": "In our tests its isomer shifts missed 11 measured ones by 0.06 mm/s on average, of a range of 1.9."}, "notes": ["The parameters are for atoms at rest. Velocities are for the γ ray of 89.4 keV. The coupling is eQVzz, for the excited level's tabulated quadrupole moment Q of +231 mb (Stone, IAEA, INDC(NDS)-0833, 2021).", "The hyperfine field rests on the calculated magnetic order, leaves out its orbital and dipolar parts, which can be as large, and isn't given as a value. In our tests on two oxides, with parallel spins, it was 0.9 and 2.9 times the measured one.", "The isomer shift is against Ru metal, from the density at the nucleus by a straight line that is fitted to the measured shifts of 11 sites. Four of those are complex ions, which we calculated in salts of our own choice. We haven't compared this nucleus's calculated couplings with measured ones.", "The gradients are those of the magnetic state, whose order, uneven filling of the orbitals or slight distortion can give a site a gradient or an asymmetry that the structure's symmetry forbids.", "The remaining notes are on the crystal's structure and ground state.", "r²SCAN can give a metal moments that are too large, or that the real one lacks, and can choose the wrong order."], "values": {"sites": {"Ru": {"isomer_shift_mm_per_s": -0.26, "quadrupole_coupling_mm_per_s": -0.11, "Vzz_1e21_V_per_m2": -1.45, "asymmetry": 0, "Vzz_axis": "along c", "contact_hyperfine_field_T": null}}}, "structure": {"cell": {"a": 2.966, "c": 6.039}, "sites": [["Mn", "1a", 0, 0, 0], ["Ru", "2h", 0.5, 0.5, 0.2432], ["Zn", "1b", 0, 0, 0.5]], "relaxed_in": "r²SCAN", "starting_structure": "a calculated one from the Alexandria database"}, "ground_state": {"method": "r²SCAN", "program": "dft", "energy_above_hull_meV_per_atom": 49, "magnetic_order": "antiferromagnetic"}, "notes_on_the_results": {"notes": ["At Ru the calculation gives a contact hyperfine field of size 12.4 T.", "By Löwdin's projections, Ru's d orbitals hold 7.57 electrons, and dxy + dx²−y² − (dxz + dyz)/2 − dz² is −0.02, with z along the axis of Vzz. These counts move charge from anions to cations, so they compare only between sites with like neighbours, and to about 0.03 electron. A positive imbalance makes Vzz more positive, but uneven p orbitals, which aren't counted, often outweigh it."]}, "run_times": {"this_property": ["r²SCAN single point with electric field gradients, 2 runs (8 atoms, spin-polarised): 19 s (1,734 k-points) and 31 s (3,920 k-points) on 16 vCPUs (AMD EPYC).", "r²SCAN single point (8 atoms, 864 k-points, spin-polarised): 34 s on 4 vCPUs (AMD EPYC).", "Together these used 16 vCPU-minutes."]}}